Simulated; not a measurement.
{"series": "Reduction of Sn(IV) with 1 × L, at a net charge of −1, to Sn(II), with a proton for each electron", "what_changes": "the ligand L", "about": "These values are gathered from the members' own records, and the series may have further members that aren't given here. A pair of members is compared in the methods that have both. The methods disagree on it if two put it in opposite orders, each by more than any stated margin, and it's otherwise too close to tell if one is within that margin. Signs are counted likewise. A percentage is null where the mean size is within the margin. Agreement between methods doesn't show that they're right.", "quantities": [{"quantity": "standard potential against the hydrogen electrode, in V, with 12 outer waters", "methods_and_checks": ["Single points in def2-TZVPD and SMD water, with any CCSD(T) in a local approximation (DLPNO) and near its basis limit, on B3LYP-D4's structures and vibrations of the lowest forms that a learned potential proposed, at 25 °C. Any CCSD(T) has ωB97M-V's outer waters. All methods share their arrangements, which scatter by about 6 kJ/mol a solute, so small differences between members may be chance. Against 76 potentials that were measured, or follow from measured constants, ωB97M-V's values with 12 outer waters were 0.20 V off on average (34% of their mean size), with a mean error of +0.12. The other methods' average misses were: PBE0-D3(BJ) 0.19, r²SCAN-D4 0.31, CCSD(T) 0.08 (on 12). Between like-charged cases that differ only in the ion or the ligand, the 104 changes were off by 35% of their measured mean size, and 96% of the 83 of 0.2 V or more had the right sign. Within one oxidation state, the 46 changes were off by 14% of their measured mean size, and 100% of the 35 of 0.2 V or more had the right sign. The check of ωB97M-V, whose marks were 0.3 V, 50% and 85%, was passed."], "members": [{"member": "catecholate", "note": "[Sn(C₆H₄O₂)(OH)₃(H₂O)]⁻ + 2 H⁺ + 2 e⁻ ⇌ [Sn(C₆H₄O₂)(OH)]⁻ + 3 H₂O.", "ωB97M-V": 0.02, "PBE0-D3(BJ)": 0.15, "r²SCAN-D4": -0.04, "CCSD(T)": 0.01}, {"member": "chloride", "note": "[SnCl(OH)₄(H₂O)]⁻ + 2 H⁺ + 2 e⁻ ⇌ [SnCl(OH)₂]⁻ + 3 H₂O.", "ωB97M-V": 0.09, "PBE0-D3(BJ)": 0.21, "r²SCAN-D4": 0.04, "CCSD(T)": 0.07}, {"member": "citrate", "note": "[Sn(C₆H₅O₇)(OH)₂(H₂O)]⁻ + 2 H⁺ + 2 e⁻ ⇌ [Sn(C₆H₅O₇)(H₂O)]⁻ + 2 H₂O.", "ωB97M-V": 0.05, "PBE0-D3(BJ)": 0.12, "r²SCAN-D4": -0.03}, {"member": "fluoride", "note": "[SnF(OH)₄(H₂O)]⁻ + 2 H⁺ + 2 e⁻ ⇌ [SnF(OH)₂]⁻ + 3 H₂O.", "ωB97M-V": 0.0, "PBE0-D3(BJ)": 0.13, "r²SCAN-D4": -0.05, "CCSD(T)": -0.02}, {"member": "oxalate", "note": "[Sn(C₂O₄)(OH)₃(H₂O)]⁻ + 2 H⁺ + 2 e⁻ ⇌ [Sn(C₂O₄)(OH)(H₂O)]⁻ + 2 H₂O.", "ωB97M-V": 0.09, "PBE0-D3(BJ)": 0.19, "r²SCAN-D4": 0.05}, {"member": "phosphate", "note": "[Sn(HPO₄)(OH)₃(H₂O)₂]⁻ + 2 H⁺ + 2 e⁻ ⇌ [Sn(HPO₄)(OH)(H₂O)]⁻ + 3 H₂O.", "ωB97M-V": 0.05, "PBE0-D3(BJ)": 0.19, "r²SCAN-D4": 0.0, "CCSD(T)": 0.04}], "agreement": {"margin": 0.05, "all methods": {"on_each_member's_sign": {"agree": 0, "disagree": 0, "too_close_to_tell": 6}, "on_each_pair's_order": {"agree": 3, "disagree": 0, "too_close_to_tell": 12}}, "PBE0-D3(BJ) against ωB97M-V": {"on_each_member's_sign": {"agree": 2, "disagree": 0, "too_close_to_tell": 4}, "on_each_pair's_order": {"agree": 3, "disagree": 0, "too_close_to_tell": 12}, "mean_difference": 0.115, "mean_absolute_difference_as_percent_of_the_mean_size": null, "mean_absolute_difference_in_changes_between_members_as_percent_of_their_mean_size": null}, "r²SCAN-D4 against ωB97M-V": {"on_each_member's_sign": {"agree": 0, "disagree": 0, "too_close_to_tell": 6}, "on_each_pair's_order": {"agree": 4, "disagree": 0, "too_close_to_tell": 11}, "mean_difference": -0.055, "mean_absolute_difference_as_percent_of_the_mean_size": null, "mean_absolute_difference_in_changes_between_members_as_percent_of_their_mean_size": null}, "CCSD(T) against ωB97M-V": {"on_each_member's_sign": {"agree": 1, "disagree": 0, "too_close_to_tell": 3}, "on_each_pair's_order": {"agree": 2, "disagree": 0, "too_close_to_tell": 4}, "mean_difference": -0.015, "mean_absolute_difference_as_percent_of_the_mean_size": null, "mean_absolute_difference_in_changes_between_members_as_percent_of_their_mean_size": null}}}, {"quantity": "standard potential against the hydrogen electrode, in V, with no outer waters", "methods_and_checks": ["Single points in def2-TZVPD and SMD water, with any CCSD(T) in a local approximation (DLPNO) and near its basis limit, on B3LYP-D4's structures and vibrations of the lowest forms that a learned potential proposed, at 25 °C. Each species' form was chosen by ωB97M-V, allowing for outer waters, and so needn't be its lowest without them, or in another method. Against 76 potentials that were measured, or follow from measured constants, ωB97M-V's values with no outer waters were 0.47 V off on average (83% of their mean size), with a mean error of +0.43. The other methods' average misses were: PBE0-D3(BJ) 0.36, r²SCAN-D4 0.27, LC-ωPBE-D3(BJ) 0.44, CCSD(T) 0.29 (on 12). Between like-charged cases that differ only in the ion or the ligand, the 104 changes were off by 29% of their measured mean size, and 99% of the 83 of 0.2 V or more had the right sign. Within one oxidation state, the 46 changes were off by 18% of their measured mean size, and 100% of the 35 of 0.2 V or more had the right sign. The check of ωB97M-V, whose marks were 0.3 V, 50% and 85%, was missed."], "members": [{"member": "catecholate", "note": "[Sn(C₆H₄O₂)(OH)₃(H₂O)]⁻ + 2 H⁺ + 2 e⁻ ⇌ [Sn(C₆H₄O₂)(OH)]⁻ + 3 H₂O.", "ωB97M-V": 0.22, "PBE0-D3(BJ)": 0.3, "r²SCAN-D4": 0.14, "LC-ωPBE-D3(BJ)": 0.15, "CCSD(T)": 0.21}, {"member": "chloride", "note": "[SnCl(OH)₄(H₂O)]⁻ + 2 H⁺ + 2 e⁻ ⇌ [SnCl(OH)₂]⁻ + 3 H₂O.", "ωB97M-V": 0.31, "PBE0-D3(BJ)": 0.39, "r²SCAN-D4": 0.22, "LC-ωPBE-D3(BJ)": 0.25, "CCSD(T)": 0.3}, {"member": "citrate", "note": "[Sn(C₆H₅O₇)(OH)₂(H₂O)]⁻ + 2 H⁺ + 2 e⁻ ⇌ [Sn(C₆H₅O₇)(H₂O)]⁻ + 2 H₂O.", "ωB97M-V": 0.26, "PBE0-D3(BJ)": 0.32, "r²SCAN-D4": 0.17, "LC-ωPBE-D3(BJ)": 0.17}, {"member": "fluoride", "note": "[SnF(OH)₄(H₂O)]⁻ + 2 H⁺ + 2 e⁻ ⇌ [SnF(OH)₂]⁻ + 3 H₂O.", "ωB97M-V": 0.26, "PBE0-D3(BJ)": 0.34, "r²SCAN-D4": 0.17, "LC-ωPBE-D3(BJ)": 0.2, "CCSD(T)": 0.24}, {"member": "oxalate", "note": "[Sn(C₂O₄)(OH)₃(H₂O)]⁻ + 2 H⁺ + 2 e⁻ ⇌ [Sn(C₂O₄)(OH)]⁻ + 3 H₂O.", "ωB97M-V": 0.3, "PBE0-D3(BJ)": 0.37, "r²SCAN-D4": 0.2, "LC-ωPBE-D3(BJ)": 0.22, "CCSD(T)": 0.27}, {"member": "phosphate", "note": "[Sn(HPO₄)(OH)₃(H₂O)₂]⁻ + 2 H⁺ + 2 e⁻ ⇌ [Sn(HPO₄)(OH)(H₂O)]⁻ + 3 H₂O.", "ωB97M-V": 0.32, "PBE0-D3(BJ)": 0.39, "r²SCAN-D4": 0.21, "LC-ωPBE-D3(BJ)": 0.24, "CCSD(T)": 0.3}], "agreement": {"margin": 0.05, "all methods": {"on_each_member's_sign": {"agree": 6, "disagree": 0}, "on_each_pair's_order": {"agree": 3, "disagree": 0, "too_close_to_tell": 12}}, "PBE0-D3(BJ) against ωB97M-V": {"on_each_member's_sign": {"agree": 6, "disagree": 0}, "on_each_pair's_order": {"agree": 4, "disagree": 0, "too_close_to_tell": 11}, "mean_difference": 0.0733, "mean_absolute_difference_as_percent_of_the_mean_size": 26.3, "mean_absolute_difference_in_changes_between_members_as_percent_of_their_mean_size": null}, "r²SCAN-D4 against ωB97M-V": {"on_each_member's_sign": {"agree": 6, "disagree": 0}, "on_each_pair's_order": {"agree": 3, "disagree": 0, "too_close_to_tell": 12}, "mean_difference": -0.0933, "mean_absolute_difference_as_percent_of_the_mean_size": 33.5, "mean_absolute_difference_in_changes_between_members_as_percent_of_their_mean_size": null}, "LC-ωPBE-D3(BJ) against ωB97M-V": {"on_each_member's_sign": {"agree": 6, "disagree": 0}, "on_each_pair's_order": {"agree": 4, "disagree": 0, "too_close_to_tell": 11}, "mean_difference": -0.0733, "mean_absolute_difference_as_percent_of_the_mean_size": 26.3, "mean_absolute_difference_in_changes_between_members_as_percent_of_their_mean_size": null}, "CCSD(T) against ωB97M-V": {"on_each_member's_sign": {"agree": 5, "disagree": 0}, "on_each_pair's_order": {"agree": 4, "disagree": 0, "too_close_to_tell": 6}, "mean_difference": -0.018, "mean_absolute_difference_as_percent_of_the_mean_size": 6.4, "mean_absolute_difference_in_changes_between_members_as_percent_of_their_mean_size": null}}}]}